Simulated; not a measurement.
{"formula": "CsSr2Nb3O10", "space_group": "P4/mmm", "property": "surface energy and band edges", "of": {"face": "(1 0 3)", "termination": "half a plane of O, with O at 0.38 Å, O at 0.73 Å and O at 0.84 Å beneath it as cut"}, "method": {"name": "r²SCAN on a slab", "program": "dft"}, "notes": ["The cut leaves half of one plane on each side, and a face that ends in a whole plane can have very different values.", "The cut breaks 13.1 Sr–O (2.62 to 2.97 Å), 6.5 Nb–O (1.97 to 2.40 Å) and 5.2 Cs–O (3.21 Å) bonds per nm², for the two new faces together.", "The slab is bare and stoichiometric. A learned potential (PET-OMat) chose its cut and starting positions, from which r²SCAN relaxed it, with its middle held.", "The remaining notes are on the crystal's structure and ground state.", "The gap in r²SCAN is typically 20 to 30% too narrow, by our tests."], "caution": "Some of these results are doubtful; see the notes after them.", "values": {"surface_energy_J_per_m2": null, "ionisation_energy_eV": null, "electron_affinity_eV": null}, "structure": {"cell": {"a": 3.944, "c": 15.415}, "sites": [["Cs", "1a", 0, 0, 0], ["Sr", "2g", 0, 0, 0.3562], ["Nb", "1d", 0.5, 0.5, 0.5], ["Nb", "2h", 0.5, 0.5, 0.2178], ["O", "2e", 0, 0.5, 0.5], ["O", "2h", 0.5, 0.5, 0.1036], ["O", "2h", 0.5, 0.5, 0.3736], ["O", "4i", 0, 0.5, 0.2443]], "relaxed_in": "r²SCAN", "starting_structure": "a calculated one from the Materials Project", "slab": {"atoms": 192, "thickness_A": 18.8, "surface_cell": {"a": 7.89, "b": 19.43, "gamma": 90.0}}}, "ground_state": {"method": "r²SCAN", "program": "dft", "energy_above_hull_meV_per_atom": 0, "magnetic_order": "none"}, "notes_on_the_results": {"notes": ["More than 3.5 Å below the face, neighbouring atoms move 0.7 Å against each other as the slab relaxes, so it may no longer be a piece of this crystal. So its figures are unreliable, and none is given as a value."], "on_the_method": {"known_error": "None applies, since it gives no value."}}, "run_times": {"this_property": ["The learned potential PET-OMat, first guess at the structure, which DFT may not use (16 atoms): 14 s on 4 vCPUs (AMD EPYC).", "The learned potential PET-OMat, screening and relaxations of candidate slabs, 5 runs (at most 128 atoms): from 1.8 min (1 face) to 9.5 min (13 faces) on 16 vCPUs, summing to 26 min.", "r²SCAN single point, 16 runs: from 20 s (96 atoms, 2 k-points, cell with vacuum) to 4.1 min (96 atoms, 42 k-points, cell with vacuum) on 16 vCPUs, summing to 24 min.", "r²SCAN single point, 6 runs: from 12 s (16 atoms, 84 k-points) to 24 s (32 atoms, 48 k-points) on 4 vCPUs (AMD EPYC), summing to 98 s.", "r²SCAN relaxation in a fixed cell, 6 runs (cell with vacuum): from 26 s (48 atoms, 5 k-points, 8 steps) to 11 min (80 atoms, 12 k-points, 14 steps) on 16 vCPUs, summing to 20 min.", "r²SCAN single point with band energies, 3 runs (cell with vacuum): from 2.8 min (80 atoms, 16 k-points, bands at 21 k-points) to 6.0 min (192 atoms, 6 k-points, bands at 10 k-points) on 16 vCPUs, summing to 12 min.", "r²SCAN single point with band energies (16 atoms, 36 k-points, bands at 1 k-point): 7 s on 4 vCPUs (AMD EPYC).", "HSE06 single point with band energies (16 atoms, 36 k-points, bands at 2 k-points): 12 s on 16 vCPUs (AMD EPYC).", "HSE06 single point (96 atoms, 2 k-points, cell with vacuum): 5.1 min on 16 vCPUs (AMD EPYC).", "Together these used 24 vCPU-hours.", "These runs were for 5 cuts of its faces together."]}}